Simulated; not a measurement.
{"formula": "Ca2FeAlPO3", "space_group": "P4/nmm", "property": "vacancy", "of": {"defect": "Fe vacancy", "charge": 0}, "method": {"name": "r²SCAN supercell, relaxed in a fixed cell", "program": "dft", "known_error": "In 25 pure metals the vacancy's energy was 0.3 eV from the measured one on average and up to 1.1 eV off; no alloy or metallic compound was checked, and of magnetic compounds only two oxides, whose O vacancies were 0.3 and 0.9 eV too high."}, "notes": ["It is in an antiferromagnetic supercell of 128 atoms that repeats every 10.5 Å.", "In the compound the chemical potential of Fe is at most its element's, and wherever it is lower, the vacancy costs less by as much.", "The remaining notes are on the crystal's structure and ground state.", "In square sheets of Fe in tetrahedra, r²SCAN gives moments that are too large, and often a gap. Real crystals with such sheets are mostly metals, with smaller moments or, as in FeSe and LiFeAs, no magnetic order.", "r²SCAN can give a metal moments that are too large, or that the real one lacks, and can choose the wrong order."], "caution": "The crystal's structure or ground state is in some doubt; see the notes after the results.", "values": {"formation_energy_with_its_atom_put_in_its_element_eV": 1.15, "the_same_with_no_atom_moved_eV": 1.24, "element_as": "ferromagnetic bcc Fe (space group Im-3m)", "change_of_net_moment_muB": 2.9}, "structure": {"origin_choice": 2, "cell": {"a": 3.694, "c": 15.001}, "sites": [["Ca", "2c", 0.25, 0.25, 0.1929], ["Ca", "2c", 0.25, 0.25, 0.4169], ["Fe", "2a", 0.75, 0.25, 0], ["Al", "2c", 0.25, 0.25, 0.6869], ["P", "2c", 0.25, 0.25, 0.9121], ["O", "2c", 0.25, 0.25, 0.5673], ["O", "4f", 0.75, 0.25, 0.2918]], "relaxed_in": "r²SCAN", "starting_structure": "a calculated one from the Materials Cloud three-dimensional crystals database, as copied in the data set Massive Atomic Diversity"}, "ground_state": {"method": "r²SCAN", "program": "dft", "energy_above_hull_meV_per_atom": 0, "magnetic_order": "antiferromagnetic"}, "notes_on_the_results": {"notes": ["Relaxing moves the nearest atoms: 4 P by 0.03 Å outwards; 4 Fe by 0.06 Å inwards on average.", "A learned potential (PET-OMat) gave DFT its first guess. It also pushed the atoms around this vacancy to look for other minima, and the lowest that it reached in that way led DFT to the form that counts. Such a search can miss a still lower one.", "The remaining notes are on the crystal's structure and ground state.", "In its magnetic order, a distortion strains the crystal by up to 0.3%, which is averaged out in the structure that is given."]}, "run_times": {"this_property": ["The learned potential PET-OMat, relaxations of a supercell with a vacancy (127 atoms, 1 defect position): 2.5 min on 16 vCPUs (AMD EPYC).", "r²SCAN relaxation in a fixed cell, 2 runs (8 k-points, spin-polarised): 2.5 min (128 atoms, 4 steps) and 3.6 min (127 atoms, 5 steps) on 16 vCPUs (AMD EPYC).", "r²SCAN single point, 5 runs (spin-polarised): from 14 s (32 atoms, 32 k-points) to 6.9 min (127 atoms, 30 k-points) on 16 vCPUs (AMD EPYC), summing to 12 min.", "Together these used 5.4 vCPU-hours.", "Its runs, timed or not, include those on the perfect crystal, but not any shared ones behind its element's energy."]}}